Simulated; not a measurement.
{"formula": "K3PoF", "space_group": "Pm-3m", "property": "effective masses", "method": {"name": "r²SCAN+rVV10 without spin–orbit coupling or phonons, as the bare bands' conductivity masses, averaged over each edge's carriers at 300 K", "program": "The DFT code and BoltzTraP2 26.3.1", "known_error": "Without spin–orbit coupling, masses in compounds of Tl, Pb, Bi, Po or At can be far off, and in our tests on two lead chalcogenides were about four times the measured ones or more."}, "notes": ["The distance to the next band is the least at one k-point, among the states within 0.1 eV of the edge.", "Spin–orbit coupling on its heavy atoms can change the masses markedly.", "Spin–orbit coupling splits a degenerate valence top, and in our tests on nine cubic crystals made the holes' density-of-states mass 1.8 times lighter.", "The remaining notes are on the crystal's structure and ground state.", "Nearly all the compounds of Po from which the hull is built are copies of like elements' compounds, so a missing competing phase is likelier than usual.", "Without spin–orbit coupling, the gap in r²SCAN+rVV10 of a compound of Pb, Bi or Po can be far wider than the real one, as it is in PbTe and Bi₂Te₃.", "With spin–orbit coupling a gap in r²SCAN+rVV10 is usually too narrow, so it needn't be nearer the real one than the gap without."], "values": {"electron_mass_mₑ": 0.25, "electron_density_of_states_mass_mₑ": 0.25, "effective_density_of_conduction_states_at_300_K_per_cm3": 3e+18, "conduction_bottom_at": "Γ", "distance_to_the_next_conduction_band_eV": 1.07, "hole_mass_mₑ": 1.1, "hole_density_of_states_mass_mₑ": 3.2, "effective_density_of_valence_states_at_300_K_per_cm3": 1.4e+20, "valence_top_at": "Γ", "distance_to_the_next_valence_band_eV": 0.0}, "structure": {"cell": {"a": 5.281}, "sites": [["K", "3c", 0, 0.5, 0.5], ["Po", "1a", 0, 0, 0], ["F", "1b", 0.5, 0.5, 0.5]], "relaxed_in": "r²SCAN+rVV10", "starting_structure": "a guess, made by putting other elements into another crystal's structure, with its cell estimated from like compounds, by learned potentials and a fit to DFT's volumes"}, "ground_state": {"method": "r²SCAN+rVV10", "program": "dft", "energy_above_hull_meV_per_atom": 0, "magnetic_order": "none"}, "notes_on_the_results": {"notes": ["Three bands meet at the valence top, to within 5 meV."]}, "run_times": {"this_property": ["r²SCAN+rVV10 single point with band energies, 5 runs (5 atoms, 54 k-points): from 6 s (bands at 1 k-point) to 16 s (bands at 199 k-points) on 4 vCPUs (AMD EPYC), summing to 55 s.", "r²SCAN+rVV10 single point with band energies, 2 runs (5 atoms, 54 k-points, bands at 320 k-points): 8 to 9 s each on 16 vCPUs (AMD EPYC).", "BoltzTraP2, band interpolation and Boltzmann transport (5 atoms, 4 bands, 423 irreducible k-points): 20 s on 4 vCPUs (AMD EPYC).", "Together these used 9.5 vCPU-minutes."]}}